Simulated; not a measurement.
{"formula": "Mn6Rh5Pt", "space_group": "Immm", "property": "Bader charges", "method": {"name": "r²SCAN, with Bader's analysis of the density", "program": "our DFT code", "known_error": "In our tests on over 100 crystals, our DFT code's and VASP's mean charges of an element differed by 0.01 e in the median, and by about 0.3 e at most, in perchlorates, where our DFT code's match a calculation with all the electrons."}, "notes": ["Sites are numbered by element in the order of the structure's list, and are given only where an element's atoms differ by 0.05 e or more.", "A Bader charge is not an oxidation state: in a salt it's usually smaller, and in an alloy it also counts how the atoms share the space.", "Our own script averages the atoms' charges, and gives any maximum of the density on a bond between two like atoms of a non-metal or metalloid to those atoms.", "Electrons between the atoms, as in an electride, count as an atom's unless the density has a maximum there.", "The values leave out spin–orbit coupling.", "The remaining notes are on the crystal's structure and ground state.", "r²SCAN can give a metal moments that are too large, or that the real one lacks, and can choose the wrong order.", "r²SCAN's large moments on Mn made several metals' volumes over 5% too large in our tests."], "caution": "The crystal's structure or ground state is in some doubt; see the notes after the results.", "structure": {"cell": {"a": 4.262, "b": 6.206, "c": 12.854}, "sites": [["Mn", "4g", 0, 0.2453, 0], ["Mn", "8l", 0, 0.2523, 0.3325], ["Rh", "2b", 0, 0.5, 0.5], ["Rh", "4i", 0, 0, 0.1687], ["Rh", "4j", 0.5, 0, 0.3333], ["Pt", "2c", 0.5, 0.5, 0]], "relaxed_in": "r²SCAN", "starting_structure": "a calculated one from the Alexandria database"}, "values": {"mean_charges_e": {"Mn": 0.86, "Rh": -0.79, "Pt": -1.17}, "charges_of_unlike_sites_e": {"Rh1": -0.76, "Rh2": -0.84, "Rh3": -0.75}, "mean_basin_volumes_Å3": {"Mn": 10.4, "Rh": 17.6, "Pt": 19.9}}, "ground_state": {"method": "r²SCAN", "program": "our DFT code", "energy_above_hull_meV_per_atom": 10, "magnetic_order": "antiferromagnetic", "kind_of_order_is_decided_in_this_method": false}, "notes_on_the_results": {"notes": ["The remaining notes are on the crystal's structure and ground state.", "The magnetic order is undecided, since the lowest states are too close to rank with confidence.", "Against the structure on which the magnetic orders were first compared, the lowest one's relaxation strains the crystal by up to 2.1%."]}, "run_times": {"this_property": ["Our DFT code, r²SCAN single point with Bader charges (24 atoms, 270 k-points, spin-polarised): 68 s on 16 vCPUs (Intel Xeon)."]}}